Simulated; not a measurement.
{"formula": "Cu2Ga2TeS3", "space_group": "C2", "property": "point defect", "of": {"defect": "Te on S's site", "site": ["S", "4c", 0.25, 0.2769, 0.746]}, "method": {"name": "DD-RSH-CAM supercell at one k-point, with the atoms held where r²SCAN left them after a search in PBEsol, and corrected for its size", "program": "VASP 6.6.1, with our DFT code for the band gap and the permittivities, and pydefect 0.10.1 for the correction"}, "notes": ["An electron that might trap itself beside it wasn't sought. Only the nearest neighbours are listed, so longer bonds may be left out.", "The remaining notes are on the crystal's structure and ground state.", "r²SCAN puts Cu's and Ag's filled d levels too high, so such a compound's gap is typically 0.6 to 1.1 eV too narrow, and can close."], "values": {"host_band_gap_eV": 2.23, "stable_charges": [0], "transition_levels": []}, "structure": {"cell": {"a": 12.141, "b": 5.484, "c": 5.513, "beta": 116.31}, "sites": [["Cu", "4c", 0.1382, 0, 0.8629], ["Ga", "4c", 0.1301, 0.5417, 0.3961], ["Te", "2a", 0, 0.2593, 0], ["S", "2b", 0, 0.78, 0.5], ["S", "4c", 0.25, 0.2769, 0.746]], "relaxed_in": "r²SCAN", "starting_structure": "a calculated one from the Open Quantum Materials Database"}, "ground_state": {"method": "r²SCAN", "program": "our DFT code", "energy_above_hull_meV_per_atom": 42, "magnetic_order": "none"}, "notes_on_the_results": {"notes": ["Charges from +2 to −2 were calculated, in a supercell of 48 atoms whose images lie 10.3 Å apart. There, at one mean-value k-point, away from Γ, VASP relaxed 18 defect structures with PBEsol, and then, with r²SCAN, the best at each charge that the defect held. A relaxation stops, often at its first step in the second functional, once it is predicted to gain under 4 meV more in the first or 8 meV in the second, and that gain is counted. One that runs out of steps may have up to 50 meV left. The size correction (after Kumagai and Oba) uses a static permittivity of 10.7 to 11.6 by axis. Of two sites it is on the one that is lowest at a charge of 0, by 0.20 eV in PBEsol. Its other charges were started only there, and on another site its levels may differ.", "VASP then ran DD-RSH-CAM on three of the defect's structures and on the perfect cell, with the atoms held. Those are the states that were stable in r²SCAN or might become so, and the hybrid hasn't tested any other charge. The valence-band top is the perfect cell's highest level, moved by r²SCAN's step from its k-point to the true top, and the gap of 2.2 eV is DD-RSH-CAM's by our DFT code. These values leave out spin–orbit coupling, which narrows the ground state's gap by 0.02 eV. DD-RSH-CAM's share of exact exchange falls from 100% at short range to 12% at long range, which is the inverse of the crystal's electronic permittivity, and is half way between at 0.4 Å. In our tests DD-RSH-CAM gives Cu₂O its measured gap, but makes those of CuCl, CuBr and CuI 0.5 to 0.8 eV too wide.", "The defect is neutral at every Fermi level, with no level found in the gap. No positive state was found to be stable in the gap. No negative state was found to be stable in the gap (though the crossing (0/−1) lies only 0.49 eV inside the conduction band).", "Counting from the valence-band top, the study from r²SCAN's energies, in HSE06's gap of 1.8 eV, has no level in the gap.", "At a charge of 0, it has 2 Cu at 2.56 Å and 2 Ga at 2.57 Å, where S had 2 Cu at 2.32 Å and 2 Ga at 2.33 Å."], "on_the_method": {"known_error": "This sort of defect wasn't checked systematically, but donors' levels deeper than 0.1 eV were 0.4 eV from measured ones on average, and anion vacancies' 0.2 eV."}}, "run_times": {"this_property": ["Our DFT code, r²SCAN DFPT permittivity and Born charges with their ground state (8 atoms, 128 k-points, 432-point k-mesh for the density and further k-points of its own for the field's response): 2.0 min on 16 vCPUs (AMD EPYC).", "Our DFT code, RPA@r²SCAN dielectric matrix at one q-point with its ground state (8 atoms, 4 k-points, 686 empty bands, 150 eV screening cutoff): 11 s on 16 vCPUs (AMD EPYC).", "Our DFT code, DD-RSH-CAM single point (8 atoms, 5×5×5 k-mesh): 2.2 min on 16 vCPUs (AMD EPYC).", "Our DFT code, DD-RSH-CAM's screened stand-in single point with band energies (8 atoms, 5×5×5 k-mesh, bands at 3 k-points): 2.5 min on 16 vCPUs (AMD EPYC).", "Our DFT code, r²SCAN single point (8 atoms, 60 k-points): 8 s on 4 vCPUs (AMD EPYC).", "Our DFT code, HSE06 single point with band energies (8 atoms, 5×5×5 k-mesh, bands at 3 k-points): 2.5 min on 16 vCPUs (AMD EPYC).", "Our DFT code, r²SCAN single point with band energies (8 atoms, 128 k-points, bands at 4 k-points): 13 s on 4 vCPUs (AMD EPYC).", "Our DFT code, r²SCAN DFPT Γ-point phonons, permittivity and Born charges with their ground state (8 atoms, 128 k-points, 432-point k-mesh for the density and further k-points of its own for the field's response): 2.4 min on 16 vCPUs (AMD EPYC).", "pydefect, finite-size charge corrections, 17 runs: 2 s each on 4 vCPUs (AMD EPYC), summing to 34 s.", "Its runs, timed or not, include those on the perfect crystal, and the semilocal search for the defect's structures."]}}